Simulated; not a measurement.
{"property": "segregation of a dopant, solute or vacancy to a planar fault", "host": "Ag", "host_structure": "fcc", "fault": "coherent twin boundary on (1 1 1)", "guest": "Te on a site of Ag", "series": ["Guests on sites of Ag at the coherent twin boundary on (1 1 1) in fcc Ag"], "definition": "A segregation energy is that of the cell with the guest at a site, less that with it at the reference, 7.1 Å from the fault's middle. A negative one means that the fault binds the guest.", "method": "r²SCAN in VASP 6.6.1, with plane waves and PAW, in a fixed periodic cell of 168 sites, in which the faults lie 17 Å apart and the guest 10.1 Å from its images. The learned potential PET-MAD, which knows no charge, relaxed 12 starts, with the guest or its neighbours pushed off each site. r²SCAN relaxed every atom, from each ideal site, with no shake to break a start's symmetry. It took the PAW files Ag and Te_GW, and our own optimiser moved the atoms. Any Bader charges are critic2's, on VASP's grid, and any moments are within the PAW spheres. The plane waves had a cutoff of 350 eV, with Gaussian smearing of 0.2 eV, and energies are taken to zero width. It was relaxed on 4×4×1 k-points, and its energy is on 6×6×2. Each final structure was run with and without spin, on the coarser mesh, and the lower state kept. PBEsol and RPBE repeated the main sites as single points on r²SCAN's structures, at 350 and 350 eV. The structures were scaled by 0.987 for PBEsol and 1.026 for RPBE, which brings the pure host to that functional's own volume. There is no spin–orbit coupling, and no vibration or temperature. Neighbours are listed out to 3.54 Å, or to 1.22 times the nearest one's distance if that is more. The clean fault's and the perfect crystal's values are from smaller cells, with their own meshes and cutoffs.", "known_errors": "No segregation energy has been checked directly. The changes that they imply in an intrinsic fault's energy missed their check against four measured alloys of Cu and Ag, with 5 to 10% of solute: all fell, as measured, but the median error was 75% (8 mJ/m²), and the three of Cu fell too far. Wider or longer cells, or denser k-meshes, moved the energies of ten substitutional solutes in nonmagnetic elemental metals by 0.005 eV (5%) on average, and at most by 0.02. Larger cells weren't tried in compounds. A search with three times the starts and no symmetry changed one of 13 cases drawn at random, none of them an interstitial, by over 0.01 eV. That was Ni in TiN, by 0.06, which can leave its site in several directions. A metal's expansion is an estimate, corrected by the finer mesh's stress and a guessed stiffness, and can differ by 0.05 Å from its relaxed structure's. Any checks and tests that are quoted were made in another program, our DFT code, on like cells. On six nonmagnetic solutes in metals, the two programs' segregation energies differed on average by 0.005 eV (6%) in r²SCAN, and 0.006 (9%) in PBEsol and RPBE.", "segregation_energy_on_the_site_nearest_the_fault's_middle_eV": {"r2SCAN": -0.031, "PBEsol": -0.047, "RPBE": -0.019}, "agreement": "The methods agree on the sign. They span 0.028, or 87% of their mean size.", "sites": [{"height_ang": 0.0, "segregation_energy_eV": {"r2SCAN": -0.031, "PBEsol": -0.047, "RPBE": -0.019}, "r2SCAN": {"without_the_guest": {"stacking": "hexagonal", "neighbours_ang": "6 Ag at 2.904, 6 Ag at 2.909"}, "neighbours_ang": "6 Ag at 2.976, 6 Ag at 2.992", "move_off_the_site_ang": 0.0, "bader_charge_e": -0.2, "segregation_on_the_coarser_mesh_eV": -0.021}}, {"height_ang": -2.38, "segregation_energy_eV": {"r2SCAN": -0.028, "PBEsol": -0.046, "RPBE": -0.017}, "r2SCAN": {"without_the_guest": {"stacking": "cubic", "neighbours_ang": "9 Ag at 2.904, 3 Ag at 2.909"}, "neighbours_ang": "6 Ag at 2.974, 6 Ag at 2.991", "move_off_the_site_ang": 0.0, "bader_charge_e": -0.2, "segregation_on_the_coarser_mesh_eV": -0.019}}, {"height_ang": -4.75, "segregation_energy_eV": {"r2SCAN": -0.002}, "r2SCAN": {"without_the_guest": {"stacking": "cubic", "neighbours_ang": "12 Ag at 2.905"}, "neighbours_ang": "6 Ag at 2.974, 6 Ag at 2.991", "move_off_the_site_ang": 0.0, "bader_charge_e": -0.2, "segregation_on_the_coarser_mesh_eV": 0.002}}, {"height_ang": -7.12, "role": "the reference", "stands_at_eV": 0.0, "r2SCAN": {"without_the_guest": {"stacking": "cubic", "neighbours_ang": "12 Ag at 2.905"}, "neighbours_ang": "6 Ag at 2.974, 6 Ag at 2.990", "move_off_the_site_ang": 0.0, "bader_charge_e": -0.2}}], "clean_fault_r2SCAN": {"energy_mJ_per_m2": 9.3, "expansion_along_the_normal_ang": 0.01, "volume_for_each_site_ang3": 17.33}, "perfect_crystal_r2SCAN": {"space_group": "Fm-3m (225)", "unstrained_cell_to_which_the_indices_refer": {"a_ang": 4.106, "b_ang": 4.106, "c_ang": 4.106, "alpha": 90.0, "beta": 90.0, "gamma": 90.0}, "bulk_modulus_at_fixed_shape_and_sites_GPa": 103}, "structures_r2SCAN": {"about": "The atoms are those nearest the guest, in Å from it, with z along the fault's normal.", "cell_ang": [[8.711, -5.029, 0.0], [0.0, 10.058, 0.0], [0.0, 0.0, 33.229]], "at_a_height_of_0.0_ang": ["Te 0.000 0.000 0.000", "Ag 1.495 2.574 0.000", "Ag 2.976 0.008 0.000", "Ag -1.481 -2.582 0.000", "Ag 1.481 -2.582 0.000", "Ag -2.976 0.008 0.000", "Ag -1.495 2.574 0.000", "Ag 1.487 0.858 -2.450", "Ag 1.487 0.858 2.450", "Ag 0.000 -1.717 -2.450", "Ag 0.000 -1.717 2.450", "Ag -1.487 0.858 -2.450", "Ag -1.487 0.858 2.450", "Ag -2.912 -1.681 -2.397", "Ag -2.912 -1.681 2.397", "Ag 2.912 -1.681 -2.397", "Ag 2.912 -1.681 2.397", "Ag 0.000 3.362 -2.397", "Ag 0.000 3.362 2.397", "Ag -4.349 -2.511 0.000", "Ag 0.000 5.021 0.000", "Ag 4.349 -2.511 0.000", "Ag 1.453 -4.198 -2.397", "Ag 1.453 -4.198 2.397", "Ag -2.909 3.357 -2.397", "Ag -2.909 3.357 2.397", "Ag -1.455 -0.840 -4.779", "Ag -1.455 -0.840 4.779", "Ag 1.455 -0.840 -4.779", "Ag 1.455 -0.840 4.779"], "at_the_reference": ["Te 0.000 0.000 0.000", "Ag 1.487 2.575 0.000", "Ag 2.974 0.000 0.000", "Ag -1.487 -2.575 0.000", "Ag 1.487 -2.575 0.000", "Ag -2.974 0.000 0.000", "Ag -1.487 2.575 0.000", "Ag 1.488 0.859 -2.448", "Ag -1.488 -0.859 2.447", "Ag 1.488 -0.859 2.447", "Ag 0.000 -1.718 -2.448", "Ag 0.000 1.718 2.447", "Ag -1.488 0.859 -2.448", "Ag 2.914 1.682 2.397", "Ag -2.914 -1.682 -2.397", "Ag 0.000 -3.365 2.397", "Ag 2.914 -1.682 -2.397", "Ag -2.914 1.682 2.397", "Ag 0.000 3.365 -2.397", "Ag 4.355 2.515 0.000", "Ag 0.000 -5.029 0.000", "Ag -4.355 2.515 0.000", "Ag 2.907 -3.357 2.391", "Ag 1.454 -4.196 -2.390", "Ag -1.454 4.196 2.391", "Ag -2.907 3.357 -2.390", "Ag 1.454 0.840 4.776", "Ag 0.000 -1.679 4.776", "Ag -1.454 0.840 4.776", "Ag -1.454 -0.840 -4.776"]}, "run_times": ["r²SCAN relaxation of the perfect crystal, in VASP (1 atoms): 360 s on 16 vCPUs (AMD EPYC).", "r²SCAN relaxation of a fault, with single points of it and of the perfect crystal, in VASP (14 atoms): 1,988 s on 32 vCPUs (AMD EPYC).", "a search of a guest's sites and forms on the learned potential PET-MAD (168 atoms): 53 s on 16 vCPUs (AMD EPYC).", "r²SCAN runs of the wide cell without a guest, in VASP, 2 runs (168 atoms): 4,693 to 20,328 s each on 32 vCPUs (AMD EPYC, Intel Xeon).", "r²SCAN relaxation and single point of a guest at one site, in VASP, 4 runs (168 atoms): 9,936 to 22,960 s each on 32 vCPUs (AMD EPYC, Intel Xeon).", "PBEsol search for the perfect crystal's volume, in VASP (1 atoms): 79 s on 16 vCPUs (AMD EPYC).", "PBEsol single points on r²SCAN's structures, in VASP, 3 runs (168 atoms): 4,517 to 6,137 s each on 32 vCPUs (AMD EPYC, Intel Xeon).", "RPBE search for the perfect crystal's volume, in VASP (1 atoms): 108 s on 16 vCPUs (AMD EPYC).", "RPBE single points on r²SCAN's structures, in VASP, 3 runs (168 atoms): 6,902 to 10,847 s each on 32 vCPUs (AMD EPYC, Intel Xeon)."]}